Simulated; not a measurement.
{"formula": "Sr2CrO5", "space_group": "C2/m", "property": "electronic permittivity and Born charges", "method": {"name": "HSE06 perturbation theory, with the ions held, on the structure from r²SCAN", "program": "dft", "known_error": "In our tests of HSE06 on 19 crystals without moments, the electronic permittivity was typically 2% from the measured one, and at worst 35% too low."}, "notes": ["The indices and the reflectance, at normal incidence, hold well below the gap and above the vibrations, and the polarisability is by Clausius and Mossotti's relation. A single permittivity is a mean over directions, and the single index and the reflectance follow from the mean electronic permittivity. The principal indices are listed lowest first, and the birefringence is their spread.", "Tensors have x along a and y in the plane of a and b, and a Born tensor is that of the atom at its site's listed position, with a row for each direction of the field. An element's sites are numbered in the structure's order.", "The structure's stability wasn't tested in HSE06."], "caution": "Some of these results are doubtful; see the notes after them.", "structure": {"cell": {"a": 13.186, "b": 5.84, "c": 7.247, "beta": 112.35}, "sites": [["Sr", "4i", -0.0025, 0, 0.2423], ["Sr", "4i", 0.3508, 0, 0.8909], ["Cr", "4i", 0.3226, 0, 0.3567], ["O", "4g", 0, 0.2481, 0], ["O", "4i", 0.2018, 0, 0.3695], ["O", "4i", 0.4139, 0, 0.5836], ["O", "8j", 0.1659, 0.2699, 0.7689]], "relaxed_in": "r²SCAN", "starting_structure": "a calculated one from the Open Quantum Materials Database"}, "values": {"electronic_permittivity": 3.3, "refractive_index": 1.82, "principal_refractive_indices": [1.788, 1.822, 1.844], "birefringence": 0.056, "reflectance_below_the_gap": 0.084, "electronic_polarisability_Å3_per_formula_unit": 13.4, "electronic_permittivity_tensor": [[3.2, 0, -0.03], [0, 3.32, 0], [-0.03, 0, 3.39]], "born_charges_e": [{"site": "Sr1", "mean": 2.66, "tensor": [[2.67, 0, -0.01], [0, 2.94, 0], [-0.44, 0, 2.36]]}, {"site": "Sr2", "mean": 2.5, "tensor": [[2.42, 0, 0.15], [0, 2.44, 0], [0.15, 0, 2.66]]}, {"site": "Cr", "mean": 3.22, "tensor": [[3.12, 0, -0.31], [0, 3.19, 0], [0.07, 0, 3.36]]}, {"site": "O1", "mean": -2.44, "tensor": [[-2.14, 0, -0.17], [0, -2.66, 0], [0.11, 0, -2.52]]}, {"site": "O2", "mean": -1.38, "tensor": [[-2.95, 0, -0.02], [0, -0.64, 0], [-0.03, 0, -0.56]]}, {"site": "O3", "mean": -1.35, "tensor": [[-0.85, 0, -0.51], [0, -0.57, 0], [-0.6, 0, -2.63]]}, {"site": "O4", "mean": -1.61, "tensor": [[-1.14, -0.51, 0.44], [-0.56, -2.35, 0.98], [0.37, 0.94, -1.33]]}]}, "ground_state": {"method": "r²SCAN", "program": "dft", "energy_above_hull_meV_per_atom": 61, "magnetic_order": "none"}, "notes_on_the_results": {"notes": ["Where the gap without exact exchange is narrow or closed, as it is here, HSE06's electronic permittivity can be far off.", "The remaining notes are on the crystal's structure and ground state.", "At its size, the gap in r²SCAN is typically 20 to 40% too narrow, by our tests, and can be under half the real one."]}, "run_times": {"this_property": ["HSE06 single point (16 atoms, 36 k-points): 21 s on 16 vCPUs (Intel Xeon).", "HSE06 DFPT permittivity and Born charges with their ground state (16 atoms, 36 k-points, further k-points of its own for the field's response): 63 s on 32 vCPUs (AMD EPYC).", "Together these used 39 vCPU-minutes."]}}